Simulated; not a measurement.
{"formula": "C12H12ClNO3", "space_group": "P-1", "property": "band gap under pressure", "method": {"name": "r²SCAN+rVV10, from cells of slightly less and more volume with the shape and atoms relaxed, at 0 K", "program": "dft", "known_error": "In our tests of r²SCAN on nine mostly stiff crystals without moments, the gap's dE/d ln V was on average 1.0 eV from the measured one and its dE/dP 7 meV per GPa, though a soft crystal's error per GPa can be many times that."}, "notes": ["Its molecules, chains or layers are only weakly bound to one another, so the modulus, and any slope per GPa, is rough.", "The remaining notes are on the crystal's structure and ground state.", "In a crystal of molecules, the gap in r²SCAN+rVV10 was typically 35 to 45% narrower than by G₀W₀ in our tests."], "structure": {"cell": {"a": 6.141, "b": 6.883, "c": 14.126, "alpha": 106.61, "beta": 92.55, "gamma": 102.85}, "sites": [["C", "2i", -0.006, 0.2405, 0.1589], ["C", "2i", 0.0907, 0.7628, 0.9403], ["C", "2i", 0.0732, 0.7648, 0.5031], ["C", "2i", 0.1212, 0.2708, 0.6873], ["C", "2i", 0.1336, 0.776, 0.7672], ["C", "2i", 0.1117, 0.7942, 0.3377], ["C", "2i", 0.1603, 0.3029, 0.5219], ["C", "2i", 0.1892, 0.791, 0.6016], ["C", "2i", 0.2073, 0.8111, 0.4313], ["C", "2i", 0.228, 0.2819, 0.7864], ["C", "2i", 0.2544, 0.3217, 0.6159], ["C", "2i", 0.4058, 0.7571, 0.0395], ["H", "2i", 0.1061, 0.2212, 0.831], ["H", "2i", 0.1158, 0.2484, 0.3385], ["H", "2i", 0.219, 0.8362, 0.284], ["H", "2i", 0.2733, 0.3426, 0.4697], ["H", "2i", 0.3136, 0.7972, 0.7789], ["H", "2i", 0.3125, 0.4427, 0.829], ["H", "2i", 0.323, 0.6055, 0.0471], ["H", "2i", 0.3572, 0.1932, 0.7765], ["H", "2i", 0.3821, 0.8824, 0.1026], ["H", "2i", 0.3875, 0.8659, 0.4506], ["H", "2i", 0.4353, 0.3759, 0.6348], ["H", "2i", 0.4166, 0.2307, 0.9679], ["O", "2i", 0.026, 0.25, -0.0065], ["O", "2i", 0.3124, 0.7778, 0.9485], ["O", "2i", 0.3938, 0.8298, 0.6197], ["N", "2i", 0.0515, 0.7686, 0.6751], ["Cl", "2i", 0.2811, 0.2739, 0.1794]], "relaxed_in": "r²SCAN+rVV10", "starting_structure": "a measured one from the Crystallography Open Database"}, "values": {"gap_slope_with_pressure_meV_per_GPa": -92.9, "gap_slope_with_log_volume_eV": 1.15, "least_direct_gap_slope_with_log_volume_eV": 1.15, "hydrostatic_bulk_modulus_GPa": 12.4}, "ground_state": {"method": "r²SCAN+rVV10", "program": "dft", "energy_above_hull_meV_per_atom": 240, "band_gap_eV": 2.73, "magnetic_order": "none"}, "notes_on_the_results": {"notes": ["With 2% less and more volume (steps of 0.02 in ln V), and the shape and atoms relaxed, the pressure changes by +0.27 and −0.23 GPa, which is a bulk modulus of 12.4 GPa. Each 1% of volume changes a by 0.30%, b by 0.52% and c by 0.12%, and the angles too.", "The r²SCAN+rVV10 gap changes by −24 meV when squeezed and by +22 meV when stretched, so dE/d ln V is 1.15 eV and dE/dP is −92.9 meV per GPa.", "The gap stays direct, so the least direct gap has nearly the same slope.", "The remaining notes are on the crystal's structure and ground state.", "Its volume ends 9% smaller than in the measured structure from which it began. The calculation leaves out thermal and zero-point expansion."]}, "run_times": {"this_property": ["r²SCAN+rVV10 relaxation in a fixed cell, 11 runs (58 atoms, 80 k-points): from 17 s (1 step) to 3.2 min (12 steps) on 16 vCPUs, summing to 17 min.", "r²SCAN+rVV10 single point with band energies, 3 runs (58 atoms, 24 k-points): from 23 s to 27 s (both of those: bands at 62 k-points) on 16 vCPUs (Intel Xeon), summing to 73 s.", "Together these used 4.7 vCPU-hours."]}}